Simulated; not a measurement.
{"formula": "K2C2O4·H2O", "space_group": "C2/c", "property": "Bader charges", "method": {"name": "r²SCAN, with Bader's analysis of the density", "program": "our DFT code", "known_error": "In our tests on over 100 crystals, our DFT code's and VASP's mean charges of an element differed by 0.01 e in the median, and by about 0.3 e at most, in perchlorates, where our DFT code's match a calculation with all the electrons."}, "notes": ["A Bader charge is not an oxidation state: in a salt it's usually smaller, and in an alloy it also counts how the atoms share the space.", "Our own script averages the atoms' charges, and gives any maximum of the density on a bond between two like atoms of a non-metal or metalloid to those atoms.", "The remaining notes are on the crystal's structure and ground state.", "The gap in r²SCAN is typically 20 to 30% too narrow, by our tests."], "structure": {"cell": {"a": 8.907, "b": 6.318, "c": 10.511, "beta": 109.75}, "sites": [["K", "8f", 0.1365, 0.1603, 0.1346], ["H", "8f", 0.0354, 0.4168, 0.691], ["C", "8f", 0.2302, 0.3244, 0.5523], ["O", "4e", 0, 0.4891, 0.25], ["O", "8f", 0.1167, 0.2665, 0.5904], ["O", "8f", 0.1857, 0.0139, 0.4084]], "relaxed_in": "r²SCAN", "starting_structure": "a calculated one from the Materials Project"}, "values": {"mean_charges_e": {"K": 0.88, "H": 0.63, "C": 1.72, "O": -1.29}, "mean_basin_volumes_Å3": {"K": 19.1, "H": 1.8, "C": 4.9, "O": 17.5}}, "ground_state": {"method": "r²SCAN", "program": "our DFT code", "energy_above_hull_meV_per_atom": 46, "magnetic_order": "none"}, "run_times": {"this_property": ["Our DFT code, r²SCAN single point with Bader charges (22 atoms, 147 k-points): 10 s on 16 vCPUs (AMD EPYC)."]}}